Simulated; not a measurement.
{"formula": "Ba8Bi5Sb", "space_group": "I-4", "property": "relaxed structure and formation energy", "method": {"name": "r²SCAN+rVV10", "program": "our DFT code"}, "notes": ["A learned potential took the relaxation's first steps, and DFT finished it. No distortion of lower symmetry was looked for, except any that an order of spins or orbitals brings, so the crystal may be unstable against one.", "The hull is built from a list of measured and predicted phases of these elements, in the same method. Most of those were relaxed by a learned potential and then loosely by DFT, which in a few left the potential's cell as it was.", "Without spin–orbit coupling, which lowers free atoms of Tl, Pb, Bi and Po, the cohesive energy is too high.", "The states at the Fermi level are averaged over about 0.1 eV.", "A label such as Ba1 counts that element's sites, in the structure's order.", "The formation energy is relative to bcc Ba, rhombohedral Bi and rhombohedral Sb.", "Our list of phases has no other structure of this formula, so none was compared."], "caution": "Some of these results are doubtful; see the notes after them.", "values": {"formation_energy_eV_per_atom": -1.186, "energy_above_hull_meV_per_atom": 23, "cohesive_energy_eV_per_atom": 3.57, "band_gap_eV": 0.0, "states_at_fermi_level_per_eV_per_atom": 1.05, "unenhanced_sommerfeld_coefficient_mJ_per_K2_per_mol_of_atoms": 2.47, "density_g_per_cm3": 6.38, "volume_Å3_per_atom": 42.14, "magnetic_order": "none", "formation_energy_with_spin_orbit_eV_per_atom": -1.212, "band_gap_with_spin_orbit_eV": 0.0, "states_at_fermi_level_with_spin_orbit_per_eV_per_atom": 0.59, "dimensions_of_bonding": 3, "is_polar": false, "nearest_neighbours_Å": {"Ba–Sb": 3.51, "Ba–Bi": 3.55}, "neighbours": {"Ba1": "1 Sb at 3.51 Å, 5 Bi (2 at 3.55, 1 at 3.77 and 2 at 3.79 Å) and 3 Ba (1 at 4.01, 1 at 4.06 and 1 at 4.10 Å)", "Ba2": "5 Bi at 3.55 to 3.78 Å, 1 Sb at 3.74 Å and 3 Ba (2 at 4.01 and 1 at 4.06 Å)", "Bi1": "8 Ba (4 at 3.56 and 4 at 3.79 Å)", "Bi2": "8 Ba at 3.55 to 3.79 Å", "Sb": "8 Ba (4 at 3.51 and 4 at 3.74 Å)"}, "lowest_mixture_of_other_formulas": [{"formula": "Ba4Bi3", "space_group": "Pbam", "share_of_atoms": 0.833, "formation_energy_eV_per_atom": -1.189, "structure_is_by_analogy": true}, {"formula": "Ba5Sb4", "space_group": "Cmce", "share_of_atoms": 0.107, "formation_energy_eV_per_atom": -1.316, "structure_is_from": "the Materials Project"}, {"formula": "Ba3Sb2", "space_group": "Pnma", "share_of_atoms": 0.059, "formation_energy_eV_per_atom": -1.299, "structure_is_from": "our own calculations"}], "energy_above_that_mixture_meV_per_atom": 23}, "structure": {"cell": {"a": 10.566, "c": 10.569}, "sites": [["Ba", "8g", 0.0728, 0.1796, 0.3015], ["Ba", "8g", 0.073, 0.325, 0.9511], ["Bi", "2a", 0, 0, 0], ["Bi", "8g", 0.1242, 0.2501, 0.6262], ["Sb", "2c", 0, 0.5, 0.25]], "relaxed_in": "r²SCAN+rVV10", "before_relaxation": {"source": "a calculated one from the Alexandria database", "space_group": "I-4", "cell": {"a": 10.699, "c": 10.714}, "sites": [["Ba", "8g", 0.0711, 0.1817, 0.3031], ["Ba", "8g", 0.0718, 0.3236, 0.9498], ["Bi", "2a", 0, 0, 0], ["Bi", "8g", 0.1241, 0.2502, 0.6265], ["Sb", "2c", 0, 0.5, 0.25]]}}, "notes_on_the_results": {"notes": ["The values with spin–orbit coupling rest on a further run, with no atom moved. All the others leave it out. In our tests on six compounds, our DFT code and VASP differed by 0.01 eV per atom on average in the coupling's effect on the formation energy. The coupling's change in the states at the Fermi level is only rough, above all near a band's edge, since its tetrahedra aren't corrected for the bands' curvature.", "The Ba₄Bi₃ in the mixture lies 22 meV per atom below a measured form, which is in space group I-43d (COD 4344123).", "The relaxed crystal is itself among the listed phases, one from Alexandria.", "No lower state came from starting with parallel or opposed spins. The first, coarse run had moments, which died in the relaxation.", "Its Fermi level lies about 0.5 eV below a gap of about 1.1 eV, with 2 holes between them for every 14 atoms.", "Spin–orbit coupling's change in the states at the Fermi level is so large that it may come from a sharp peak in the density of states, and is then unreliable."], "on_the_method": {"known_error": "On compounds with a large volume per atom in our tests, it missed measured formation enthalpies by 0.06 eV per atom and volumes by 1.7% on average. Its competing phases and elements may have used any of our builds. Put on one zero, their energies agreed within 0.13 meV per atom in nine of ten, but about one magnetic run in fifty ended in another state."}}, "run_times": {"relaxation_and_ground_state": ["The learned potential PET-MAD, first guess at the structure, which DFT may not use (14 atoms): 12 s on 4 vCPUs (AMD EPYC).", "Our DFT code, r²SCAN+rVV10 single point, 2 runs (14 atoms): 18 s (4×4×4 k-mesh, light settings) and 45 s (3×3×3 k-mesh, spin-polarised) on 4 vCPUs (AMD EPYC).", "Our DFT code, r²SCAN+rVV10 single point, 7 runs (spin-polarised, light settings): from 13 s to 30 s (both of those: 14 atoms, 4×4×4 k-mesh) on 16 vCPUs (AMD EPYC), summing to 2.2 min.", "Our DFT code, r²SCAN+rVV10 relaxation, 3 runs (14 atoms): from 28 s (192 k-points, 2 steps) to 42 s (4×4×4 k-mesh, spin-polarised, 5 steps) on 16 vCPUs (AMD EPYC), summing to 1.7 min.", "Our DFT code, r²SCAN+rVV10 single point with band energies (14 atoms, 72 k-points, bands at 81 k-points): 30 s on 16 vCPUs (AMD EPYC).", "Our DFT code, r²SCAN+rVV10 single point with density of states (14 atoms, 32 k-points, 256-point k-mesh for the density of states): 15 s on 16 vCPUs (AMD EPYC).", "Our DFT code, r²SCAN+rVV10+SOC single point with density of states (14 atoms, 32 k-points, 256-point k-mesh for the density of states): 58 s on 16 vCPUs (AMD EPYC).", "Together these used 95 vCPU-minutes."]}}